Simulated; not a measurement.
{"formula": "CeCuSi", "space_group": "P6_3/mmc", "property": "shifts of the vibrations at Γ with pressure", "method": {"name": "harmonic modes at Γ, from force constants by displacements in r²SCAN, in cells with 2% less and more volume, with the shape and atoms relaxed, in the same magnetic order", "program": "The DFT code, with our own scripts for the modes and their slopes", "known_error": "In our only test on a metal, Sb, the slope was nearly twice the measured one, while in 14 insulators without moments, half of 62 measured slopes, all under 10 cm⁻¹ per GPa, were met within 0.4."}, "notes": ["A Grüneisen parameter is −d ln ν/d ln V, and a slope is that times the frequency over the bulk modulus, both at zero pressure and 0 K.", "In our tests, two codes' Grüneisen parameters differed by up to 0.15 for lines above 170 cm⁻¹, and mostly by up to 0.4 for those from 90 to 150, and none under 90 was compared. For a line near 90 cm⁻¹ that pressure softens fast, they were −5.9 and −4.4.", "In our tests on 20 non-magnetic metals in r²SCAN, 1.5 times the k-points along each axis changed the highest line's Grüneisen parameter by 3% or less in 18, and by 10 and 14% in the other two.", "The k-points can move a metal's low modes far: in our tests a denser mesh raised one by half in one metal, and made a large imaginary one real in another.", "The remaining notes are on the crystal's structure and ground state.", "r²SCAN leaves the 4f electron of trivalent Ce at the Fermi level, which can make an insulator a metal. A partly filled 4f shell has several states in r²SCAN, and a calculation can end in one that is up to 0.1 eV per atom above the lowest.", "r²SCAN can give a metal moments that are too large, or that the real one lacks, and can choose the wrong order."], "caution": "Some of these results are doubtful; see the notes after them.", "values": {"highest_mode_slope_cm-1_per_GPa": 6.7, "highest_mode_gruneisen_parameter": 1.75, "least_gruneisen_parameter_of_modes_from_50_cm-1": -0.4, "modes": [{"frequency_cm-1": 90, "symmetry": "E2u", "allowed_in": "neither Raman nor infrared", "gruneisen_parameter": 1.7, "slope_cm-1_per_GPa": 2.0, "kinetic_energy_and_motion": "Ce 100%"}, {"frequency_cm-1": 101, "symmetry": "A2u", "allowed_in": "infrared", "gruneisen_parameter": -0.4, "slope_cm-1_per_GPa": -0.5, "kinetic_energy_and_motion": "Cu 70%, Ce 15%"}, {"frequency_cm-1": 104, "symmetry": "B1g", "allowed_in": "neither Raman nor infrared", "gruneisen_parameter": 0.5, "slope_cm-1_per_GPa": 0.7, "kinetic_energy_and_motion": "Cu 100%"}, {"frequency_cm-1": 110, "symmetry": "E2g", "allowed_in": "Raman", "gruneisen_parameter": 1.8, "slope_cm-1_per_GPa": 2.5, "kinetic_energy_and_motion": "Cu 80%, Si 20%"}, {"frequency_cm-1": 133, "symmetry": "E1u", "allowed_in": "infrared", "gruneisen_parameter": 2.0, "slope_cm-1_per_GPa": 3.4, "kinetic_energy_and_motion": "Cu 52%, Ce 39%"}, {"frequency_cm-1": 138, "symmetry": "B2u", "allowed_in": "neither Raman nor infrared", "gruneisen_parameter": 1.8, "slope_cm-1_per_GPa": 3.2, "kinetic_energy_and_motion": "Ce 100%"}, {"frequency_cm-1": 156, "symmetry": "A2u", "allowed_in": "infrared", "gruneisen_parameter": 1.7, "slope_cm-1_per_GPa": 3.4, "kinetic_energy_and_motion": "Si 73%, Ce 24%"}, {"frequency_cm-1": 206, "symmetry": "B1g", "allowed_in": "neither Raman nor infrared", "gruneisen_parameter": 0.01, "slope_cm-1_per_GPa": 0.0, "kinetic_energy_and_motion": "Si 100%"}, {"frequency_cm-1": 294, "symmetry": "E1u", "allowed_in": "infrared", "gruneisen_parameter": 1.91, "slope_cm-1_per_GPa": 7.1, "kinetic_energy_and_motion": "Si 79%, Cu 20%; stretches Cu–Si"}, {"frequency_cm-1": 301, "symmetry": "E2g", "allowed_in": "Raman", "gruneisen_parameter": 1.75, "slope_cm-1_per_GPa": 6.7, "kinetic_energy_and_motion": "Si 80%, Cu 20%; stretches Cu–Si"}], "bulk_modulus_GPa": 79, "percent_change_of_axes_for_1_percent_of_volume": {"a": 0.29, "c": 0.42}}, "structure": {"cell": {"a": 4.167, "c": 8.175}, "sites": [["Ce", "2a", 0, 0, 0], ["Cu", "2c", "1/3", "2/3", 0.25], ["Si", "2d", "1/3", "2/3", 0.75]], "relaxed_in": "r²SCAN", "starting_structure": "a measured one from the Crystallography Open Database"}, "ground_state": {"method": "r²SCAN", "program": "dft", "energy_above_hull_meV_per_atom": 0, "magnetic_order": "ferromagnetic", "kind_of_order_is_decided_in_this_method": false}, "notes_on_the_results": {"notes": ["If it's really a metal, free electrons largely hide the infrared lines.", "Its harmonic spectrum, by frozen waves, isn't settled, since shifts of the atoms by about 0.003 Å changed the energy or the moments by more than harmonic forces allow. So its stability isn't known, and the same may have spoilt the numbers here.", "The remaining notes are on the crystal's structure and ground state.", "Learned potentials relaxed some other structures of this formula and put them higher, and DFT didn't calculate them, so one may still be lower.", "The magnetic order is undecided, since the lowest states are too close to rank with confidence."]}, "run_times": {"this_property": ["r²SCAN relaxation in a fixed cell, 7 runs (6 atoms, 864 k-points, spin-polarised, 1 step): 27 to 81 s each on 16 vCPUs, summing to 5.7 min.", "r²SCAN finite-difference Γ-point phonons with their ground state, 3 runs (6 atoms, 864 k-points, spin-polarised): 5.2 to 7.0 min each on 16 vCPUs (Intel Xeon), summing to 18 min.", "Together these used 6.2 vCPU-hours."]}}